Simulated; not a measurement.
{"film": "amorphous In–Sn oxide (In:Sn = 5:1)", "defect": "one H in an oxygen vacancy", "series": "Single H atoms in oxygen vacancies in amorphous In–Sn oxide (In:Sn = 5:1), from site to site", "method": "Plane-wave PAW DFT in our DFT code, at the one k-point (¼, ¼, ¼) and at the film's own fixed lattice. r²SCAN found the structures, with the middle of a smooth cutoff at 330 eV in the searches and then at 540 eV. HSE06, DD-PBE0 and HISS are single points at those structures, at 510 eV. DD-PBE0 has 1/ε∞ = 0.242 of exact exchange, by the film's calculated ε∞, and HISS is a double range-separated hybrid. An even number of electrons was relaxed without spin, and then tested for a lower magnetic state in r²SCAN, but in the hybrids only at saddles with a narrow gap. \"HSE06, relaxed\" is no single point, but has each structure converged again in HSE06. At each charge DFT relaxed starting structures about the site, and for a full shell that stayed there a learned potential proposed more. The lowest form at the site was taken, which needn't be the lowest in the cell. Where hops were searched, it then settled, step by step, into any lower minimum that it reaches with its electrons kept, either over less than 0.2 eV or, if that minimum is no hop away, by a way no higher than its lowest hop. Values are for the settled form unless they say otherwise. Only forms with the H on metal were searched, and a hydroxyl beside trapped electrons may lie lower, as one did by 1.1 eV in r²SCAN in a cell of amorphous SnO₂. Further electrons count as the defect's if a metal within 4.2 Å of the H has a good share of them, so their trap may be a new bond beside it. Some starts at −1 moved metals, an O or the H by 1 to 3 Å to make room for one, and how fast such a form arises is unknown. The learned potential followed up only the first round of those starts, and only where that gave a new or lower form. A formation energy has the Fermi level at the conduction edge, counts O from ½O₂ and H from ½H₂ at rest, and has Kumagai and Oba's correction for a charge's images. A level (q/q′) is the Fermi level at which those charges tie. Levels are counted from the same method's conduction edge in the perfect cell, with its atoms at rest, so a negative one is in the gap and a positive one in the band. That edge is at Γ, from a 2×2×2 mesh. Electrons that spread over more than a quarter of the atoms are the band's, and give no value. Atoms' shares and charges, lengths and harmonic wavenumbers are r²SCAN's. A free energy adds the ideal gas and three modes for each atom that comes or goes, and no other change in the film's vibrations or edges. To see whether the glass itself had relaxed, each full shell's form was undone, with any missing O put back in the best of up to 25 holes. A form one hop away wasn't, and may include such a gain. It's the end of one of the lowest few hops, and others may end lower. A metal counts as bonded to O and to H within 2.65 and 2.45 Å for In and 2.6 and 2.35 Å for Sn. A bond to O is broken or made if it passes that by 0.15 Å on both sides. Coordinates are in Å from the O, the vacant site, the H or the middle of two H.", "film's_making": "The film is modelled by 6 cubic and periodic cells of 155 atoms, with no surface and no hydrogen of their own. They're fully oxidised (In at +3, Sn at +4), so no cation dopes them, and they have no carriers. A learned potential cooled each from a melt, at 30 K/ps from 1,900 to 700 K, at no pressure. Its cations began mixed at random, and cells so small can't show whether they would separate. 3 more of this film's cells were dropped for beginning to crystallise. r²SCAN relaxed the cells to zero pressure, though a cube keeps a shear stress, mostly of 1 to 2 GPa, and aged them: it put a vacancy (neutral, and +2) or a proton at each O, or a hydride beside each metal atom, relaxed, undid that and relaxed again, and kept forms that were over 0.04 eV lower with no O–O or metal–metal bond. A wider search can still find lower ones. A sputtered or ALD film isn't made so, and its structure may differ.", "known_errors": "A random sample of defects was repeated, across some tens of amorphous oxides of In or Sn with various other cations. At the same structures, 34 r²SCAN levels differed in VASP by 0.03 eV, and 70 formation energies by 0.05 (root mean squares; 2 and 4% of the gap). From each method's conduction edge, 136 levels lay on average 0.53 eV higher in r²SCAN than in the RPA with G₀W₀'s edge, and 0.38 higher in HSE06 (20 and 14% of G₀W₀'s gap). DD-PBE0's and HISS's differed from the RPA's by 2 and 4% of it (root mean squares), though their gaps are 19 and 23% wider. None of those was a one-electron level, or that of a hydroxyl's own search. The following tests are of the same methods in amorphous In–Ga–Zn oxides, and not in this film. At 34 sites r²SCAN's search was repeated with twice the effort and another seed. Of their 60 forms, 49 kept their energy within 0.05 eV. Seven came out lower, by up to 0.4 eV (about 30% of r²SCAN's gap), and four higher, by up to 0.75. Forms in five compositions were relaxed again in cells eight times as large, in r²SCAN at the lower cutoff and with no new search. Some bare vacancies then gave their electrons to the band, and fell by 0.4 to 1.5 eV (30% of r²SCAN's gap or more), so the small cell can hold forms that a film wouldn't. They were all three neutral ones whose filled level lay within 0.3 eV of the conduction edge, three of 13 from there to 0.7, and seven of nine at +1 within 0.6, but none of 13 deeper forms. With electrons kept at the defect, 39 levels moved by 0.05 eV (root mean square; 4% of that gap), and 81 formation energies by 0.06, but 20 others, in which more than five atoms move over 0.5 Å, by 0.18 (15%). Those tests were made before starts that rearrange the film were added at −1. With about twice the starts, that form's energy then stayed within 0.05 eV at 11 of 16 sites, fell at two, by up to 0.7 eV (about half of r²SCAN's gap), and rose at three, by up to 0.5. In cells eight times as large, 20 forms with two electrons trapped beside one H were relaxed again too. Five of the nine whose filled level lay over r²SCAN's conduction edge or within 0.3 eV of it gave them to the band, but none of 11 deeper ones. With their electrons kept, their levels moved by 0.05 eV (root mean square; 3% of r²SCAN's gap).", "lab_check": "Nothing that this method gives for defects in this film has been checked against measurements. Against six measured amorphous oxides with Sn or Mg, HSE06's gaps were on average 31% too narrow, and HISS's and DD-PBE0's 12 and 15% off (root mean squares). What follows is of the same method in oxides of In, Ga and Zn alone. We found no measured thermodynamic level or formation energy of this defect in an amorphous film, so those and their trends with composition are unchecked. In crystalline ZnO, r²SCAN makes H on an O site a shallow donor, as is observed. Five of hydrogen's harmonic wavenumbers in crystalline ZnO and In₂O₃ were 5.3% from measured ones in r²SCAN (root mean square, with the stretches' anharmonicity taken out), which just misses our bar of 5%. This defect's two were 8% low and 5% high. HSE06's gap of amorphous InGaZnO₄ is 21% under measured ones, and DD-PBE0's and HISS's are 8 to 9% over.", "cell": {"atoms": "In50 Sn10 O95", "side_Å": 12.69, "film's_density_g/cm³": 6.92}, "site": "cell 3, site 115 (In4), an O that was chosen at random, apart from its cell's others", "that_O_in_the_perfect_film": {"its_metals_(and_how_many_O_each_has)": "In at 2.12 Å (5 O), In at 2.13 Å (6 O), In at 2.19 Å (6 O), In at 2.23 Å (6 O)", "Bader_charge_e": -1.28, "electron's_potential_energy_over_the_mean_at_O_eV": 0.29, "atoms_within_3.5_Å_xyz": "O 0.00 0.00 0.00; In 0.12 -1.15 1.78; In 1.70 -0.03 -1.28; In -1.75 -0.77 -1.07; In -0.95 1.81 0.90; O -1.68 -1.94 0.88; O 1.79 -2.02 -0.65; O 0.18 0.38 -2.75; O 1.02 2.30 1.31; O -2.78 0.59 0.37; O -1.16 0.35 2.66; O -1.02 2.65 -1.13; O -0.68 -2.08 -2.32; O 1.69 -0.34 2.91; O 3.40 0.31 0.11"}, "cell's_gap_eV": {"r²SCAN": 0.88, "HSE06": 1.86, "DD-PBE0": 2.47, "HISS": 2.81, "HSE06, relaxed": 1.95}, "calculated_static_permittivity_in_the_correction": 17.0, "charges": [{"charge": "+1", "starting_structures": "26", "hydrogen_is": "H on metal", "hydrogen": [{"nearest_O_Å": 2.555, "its_metals": "In at 1.93 Å (4 O), In at 2.14 Å (5 O)", "Bader_charge_e": -0.5}], "from_the_chosen_site_Å": 0.27, "film's_change": {"furthest_move": "O by 0.22 Å"}, "atoms_within_3.5_Å_xyz": "H 0.00 0.00 0.00; In -0.06 -1.01 1.64; In 1.61 0.08 -1.40; In -2.05 -0.67 -1.27; In -1.22 2.05 0.84; O 1.55 -1.89 -0.74; O 0.80 2.23 1.14; O -1.85 -1.76 0.68; O -0.07 0.47 -2.65; O -1.36 0.51 2.47; O -2.86 0.73 0.18; O 1.48 -0.22 2.82; O 3.22 0.42 0.02; O -0.91 -1.97 -2.42; O -1.21 2.79 -1.19", "H's_wavenumbers_cm⁻¹": [1214, 851, 674], "formation_energy_eV": {"r²SCAN": 2.56, "HSE06": 2.48, "DD-PBE0": 2.76, "HISS": 3.14, "HSE06, relaxed": 2.53}, "of_which_the_images'_correction_in_r²SCAN_eV": 0.08, "to_add_for_a_free_energy_eV": {"for its O, against 0.2 bar of O₂": {"100 °C": -0.4}, "for its H, against 0.05 bar of H₂": {"100 °C": 0.28, "250 °C": 0.4}, "note": "Those two gases can't be in equilibrium together. In H₂, water sets a far lower potential for O, which wasn't calculated."}}, {"charge": "0", "starting_structures": "6, of which 6 gave electrons to the conduction band", "no_form": "r²SCAN found none here, and the hybrids weren't tried."}, {"charge": "−1", "starting_structures": "94, of which 81 gave electrons to the conduction band and 2 trapped their charge elsewhere in the film", "hydrogen_is": "H on metal", "hydrogen": [{"nearest_O_Å": 2.604, "its_metals": "In at 1.86 Å (4 O), In at 2.44 Å (5 O)", "Bader_charge_e": -0.52}], "trapped_electrons": {"of_the_highest_filled_level": "In with 3 O has 21% (and gains 0.65 e), In with 5 O has 13% (and gains 0.45 e)", "closest_of_those_metals": "In–In at 3.18 Å, against 3.71 in the perfect film"}, "from_the_chosen_site_Å": 0.41, "film's_change": {"furthest_move": "O by 2.76 Å", "move_over_0.5_Å": "1 O and 1 In", "bonds_broken": "1 In–O", "bonds_made": "2 In–O"}, "atoms_within_3.5_Å_xyz": "H 0.00 0.00 0.00; In -0.13 -1.00 1.57; In -1.26 1.98 0.67; In 1.82 -0.25 -1.63; In -1.91 -0.65 -1.55; O -1.83 -1.80 0.45; O 0.71 2.30 1.05; O -0.07 0.31 -2.70; O -1.49 0.47 2.33; O -2.86 0.66 -0.04; O 2.96 0.48 0.12; O 1.42 -0.26 2.75; O -1.19 2.69 -1.37; In 0.36 -3.05 -1.27", "H's_wavenumbers_cm⁻¹": [1322, 758, 562], "trapped_electrons'_Kohn–Sham_level_eV": {"r²SCAN": 0.23, "HSE06": -0.2, "DD-PBE0": -0.78, "HISS": -0.65, "HSE06, relaxed": -0.29}, "formation_energy_eV": {"r²SCAN": 5.5, "HSE06": 5.25, "DD-PBE0": 4.97, "HISS": 5.45, "HSE06, relaxed": 5.19}, "of_which_the_images'_correction_in_r²SCAN_eV": 0.06, "to_add_for_a_free_energy_eV": {"for its O, against 0.2 bar of O₂": {"100 °C": -0.4}, "for its H, against 0.05 bar of H₂": {"100 °C": 0.28}, "note": "Those two gases can't be in equilibrium together. In H₂, water sets a far lower potential for O, which wasn't calculated."}}], "level_(+1/−1)_from_the_conduction_edge_eV": {"r²SCAN": 1.47, "HSE06": 1.38, "DD-PBE0": 1.11, "HISS": 1.15, "HSE06, relaxed": 1.33}, "stable_charge_at_the_conduction_edge,_before_any_hop": {"r²SCAN": "+1", "HSE06": "+1", "DD-PBE0": "+1", "HISS": "+1", "HSE06, relaxed": "+1"}, "those_methods_agree_on_it": true, "formation_energy_of_this_site's_vacancy_with_no_H,_before_any_settling_elsewhere,_by_charge_eV": {"+2": {"r²SCAN": 1.39, "HSE06": 1.44, "DD-PBE0": 1.99, "HISS": 2.55, "HSE06, relaxed": 1.51}}, "energy_of_filling_it_from_H₂,_for_each_H,_with_electrons_at_the_conduction_edge_eV": {"from charge +2 to +1": {"r²SCAN": 1.17, "HSE06": 1.04, "DD-PBE0": 0.76, "HISS": 0.59, "HSE06, relaxed": 1.02}}, "notes": ["At charge −1, in r²SCAN, HSE06 and relaxed HSE06, the highest filled level lies over the conduction edge or within 0.3 eV of it, so in a larger cell the band may take its electrons.", "At charge −1, the film doesn't go back once the defect is undone, but in r²SCAN stays 0.31 eV over where it began."], "note_on_the_runs": "A run of rough relaxations has up to four, with the time of all and the steps of the longest.", "run_times": ["rough r²SCAN relaxations of a search, in our DFT code, 55 runs (155 atoms): 100 to 1,981 s each on 4 vCPUs (AMD EPYC, AMD EPYC 9755, Intel Xeon).", "relaxations with a learned potential, and not DFT (155 atoms): 7 s on one shared H100.", "r²SCAN relaxation and single point, in our DFT code, 4 runs (155 atoms): 141 to 224 s each on 8 vCPUs (AMD EPYC, AMD EPYC 9755).", "single points in HSE06, DD-PBE0, HISS, with the search for lower states, in our DFT code, 3 runs (155 atoms): 35 to 48 s each on one H100.", "HSE06 relaxation and single point, in our DFT code, 3 runs (155 atoms): 20 to 26 s each on one H100.", "r²SCAN force constants by finite differences, in our DFT code, 3 runs (155 atoms): 229 to 337 s each on 8 vCPUs (AMD EPYC 9755).", "the molecule O₂ in each method, in our DFT code (2 atoms): 290 s on 8 vCPUs (AMD EPYC).", "the molecule H₂ in each method, in our DFT code (2 atoms): 97 s on 8 vCPUs (AMD EPYC).", "single points in r²SCAN, HSE06, DD-PBE0, HISS, with the search for lower states, in our DFT code (155 atoms): 120 s on one H100.", "single points in HSE06, with the search for lower states, in our DFT code (155 atoms): 1,050 s on 32 vCPUs (AMD EPYC 9755)."]}